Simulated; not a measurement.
{"formula": "NaPdF6", "space_group": "R-3", "property": "magnetic ground state among collinear orders", "method": {"name": "r²SCAN", "program": "dft", "known_error": "On oxides and halides that come out as metals without a U in our tests, it told rightly whether a magnet has a net moment or is an antiferromagnet in 25 of 44, and gave moments to 32 of 38 that have no magnetic order. Its competing phases and elements may have used any of our builds. Put on one zero, their energies agreed within 0.13 meV per atom in nine of ten, but about one magnetic run in fifty ended in another state."}, "notes": ["The moments are spins alone, and a site's is that within a sphere whose radius is about 0.4 of its atom's shortest bond.", "Without a U, r²SCAN can turn an insulating oxide or halide with moments into a metal.", "r²SCAN can give a metal moments that are too large, or that the real one lacks, and can choose the wrong order."], "caution": "Some of these results are doubtful; see the notes after them.", "values": {"magnetic_order": "ferromagnetic", "kind_of_order_is_decided_in_this_method": true, "net_moment_μB_per_formula_unit": 1.0, "magnetisation_T": 0.11, "site_moments_μB": {"Pd": 0.36, "F": 0.09}, "spin_polarisation_at_fermi_level_percent": -100, "whole_band_gap_of_the_insulating_spin_eV": 2.97, "list_of_orders": [{"order": "parallel spins", "energy_meV_per_magnetic_atom": 0}, {"order": "spins opposed in 1/3 of the Pd–Pd pairs at 5.11 Å and 1/6 at 5.64 Å", "energy_meV_per_magnetic_atom": 7.9}, {"order": "spins opposed in none of the Pd–Pd pairs at 5.11 Å and all at 5.64 Å", "energy_meV_per_magnetic_atom": 14.9}, {"order": "spins opposed in 2/3 of the Pd–Pd pairs at 5.11 Å and 1/3 at 5.64 Å", "energy_meV_per_magnetic_atom": 16.9}]}, "structure": {"cell": {"a": 5.112, "c": 14.414}, "sites": [["Na", "3a", 0, 0, 0], ["Pd", "3b", 0, 0, 0.5], ["F", "18f", 0.0201, 0.3087, 0.4245]], "relaxed_in": "r²SCAN", "starting_structure": "a calculated one from the Alexandria database"}, "ground_state": {"method": "r²SCAN", "program": "dft", "energy_above_hull_meV_per_atom": 0}, "notes_on_the_results": {"notes": ["By their coarse meshes of k-points, the list's energies can be several meV off.", "The polarisation is averaged over about 0.1 eV, and is negative since it favours the minority spin.", "This is the lowest state found from eight collinear starts. The list's distances and energies, per Pd, are from rougher runs with fewer k-points, on the structure relaxed from parallel spins. With the full k-points, and relaxed only where that promised a gain, the best other state of short period (spins opposed in none of the pairs at 5.11 Å and all at 5.64 Å) lies 15.2 meV per Pd higher. An order that turns over less often, as with two layers up and two down, or unevenly, as with one spin in four, lies closer to parallel spins, at +8.2 meV per Pd with the full k-points, but isn't counted as the best other state. The list leaves out further states, from +21 up.", "The Pd ions lie on a symmetry axis and, by a rough count from the net moment, may have their d level partly filled. Uniform strains that split it led to no clearly lower state, but no run started from a Jahn–Teller distortion that alternates from ion to ion. So r²SCAN could have missed a gap that needs such a distortion, or an order of the orbitals or charges.", "It is a half-metal, with its gap in the majority spin."]}}